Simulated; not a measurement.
{"formula": "Sr3ZnSn2", "space_group": "Pnma", "property": "relaxed structure and formation energy", "method": {"name": "r²SCAN", "program": "dft", "known_error": "On alloys and other crystals with few anions or none in our tests, it missed measured formation enthalpies by 0.05 eV per atom and volumes by 1.5% on average. Its competing phases and elements may have used any of our builds. Put on one zero, their energies agreed within 0.13 meV per atom in nine of ten, but about one magnetic run in fifty ended in another state."}, "notes": ["A learned potential took the relaxation's first steps, and DFT finished it. No distortion of lower symmetry was looked for, except any that an order of spins or orbitals brings, so the crystal may be unstable against one.", "The values with spin–orbit coupling rest on a further run, with no atom moved. All the others leave it out.", "The hull is built from a list of measured and predicted phases of these elements, in the same method. Most of those were relaxed by a learned potential and then loosely by DFT, which in a few left the potential's cell as it was.", "The states at the Fermi level are averaged over about 0.1 eV.", "A label such as Sr1 counts that element's sites, in the structure's order.", "The formation energy is relative to fcc Sr (ferromagnetic in r²SCAN, unlike the real metal; the moments lower that metal by about 8 meV per Sr atom), hcp Zn and grey Sn.", "Our list of phases has no other structure of this formula, so none was compared.", "r²SCAN puts grey tin, the reference for Sn, about 0.1 eV per atom too far below white tin, the metal (against the real difference in Mehl et al., arXiv:2010.07168). So a metal's formation energy can be about 0.1 eV too high for each Sn atom, as our fit to measured intermetallics also finds, with a wide scatter. That changes its energy above the hull only where elemental Sn is a competing phase."], "structure": {"cell": {"a": 13.075, "b": 4.738, "c": 13.133}, "sites": [["Sr", "4c", 0.0581, 0.25, 0.1205], ["Sr", "4c", 0.2062, 0.25, 0.8078], ["Sr", "4c", 0.3772, 0.25, 0.0593], ["Zn", "4c", 0.1299, 0.25, 0.3711], ["Sn", "4c", 0.3039, 0.25, 0.4899], ["Sn", "4c", 0.4701, 0.25, 0.8151]], "relaxed_in": "r²SCAN", "before_relaxation": {"source": "a calculated one from the Alexandria database", "space_group": "Pnma", "cell": {"a": 13.174, "b": 4.707, "c": 13.255}, "sites": [["Sr", "4c", 0.0573, 0.25, 0.122], ["Sr", "4c", 0.2079, 0.25, 0.803], ["Sr", "4c", 0.3777, 0.25, 0.0585], ["Zn", "4c", 0.1296, 0.25, 0.371], ["Sn", "4c", 0.305, 0.25, 0.4902], ["Sn", "4c", 0.4719, 0.25, 0.8153]]}}, "values": {"formation_energy_eV_per_atom": -0.653, "energy_above_hull_meV_per_atom": 34, "cohesive_energy_eV_per_atom": 2.88, "band_gap_eV": 0.0, "states_at_fermi_level_per_eV_per_atom": 0.37, "unenhanced_sommerfeld_coefficient_mJ_per_K2_per_mol_of_atoms": 0.88, "density_g_per_cm3": 4.62, "volume_Å3_per_atom": 33.9, "magnetic_order": "none", "list_of_orders": [{"order": "parallel spins", "energy_meV_per_magnetic_atom": 0}, {"order": "no moments", "energy_meV_per_magnetic_atom": 8.6}], "formation_energy_with_spin_orbit_eV_per_atom": -0.654, "band_gap_with_spin_orbit_eV": 0.0, "states_at_fermi_level_with_spin_orbit_per_eV_per_atom": 0.37, "dimensions_of_bonding": 3, "is_polar": false, "nearest_neighbours_Å": {"Zn–Sn": 2.76, "Sr–Zn": 3.3}, "neighbours": {"Sr1": "1 Zn at 3.42 Å, 5 Sn (2 at 3.44, 2 at 3.50 and 1 at 3.63 Å) and 5 Sr (2 at 4.23, 1 at 4.25 and 2 at 4.29 Å)", "Sr2": "2 Zn at 3.30 Å, 4 Sn (2 at 3.37, 1 at 3.45 and 1 at 3.48 Å) and 5 Sr (1 at 3.99, 2 at 4.18 and 2 at 4.29 Å)", "Sr3": "3 Zn at 3.43 Å, 5 Sn (1 at 3.43, 2 at 3.47 and 2 at 3.51 Å) and 6 Sr at 3.99 to 4.28 Å", "Zn": "3 Sn (1 at 2.76 and 2 at 2.80 Å) and 6 Sr (2 at 3.30, 1 at 3.42 and 3 at 3.43 Å)", "Sn1": "1 Zn at 2.76 Å and 7 Sr at 3.37 to 3.63 Å", "Sn2": "2 Zn at 2.80 Å (115° apart) and 7 Sr at 3.43 to 3.51 Å"}, "lowest_mixture_of_other_formulas": [{"formula": "Sr2Sn", "space_group": "Pnma", "share_of_atoms": 0.5, "formation_energy_eV_per_atom": -0.753, "structure_is_from": "the Materials Project"}, {"formula": "SrZnSn", "space_group": "P6_3/mmc", "share_of_atoms": 0.5, "formation_energy_eV_per_atom": -0.62, "structure_is_from": "the Materials Project"}], "energy_above_that_mixture_meV_per_atom": 34}, "notes_on_the_results": {"notes": ["The relaxed crystal is itself among the listed phases, one from Alexandria.", "This is the lowest state found from two collinear starts. The list's distances and energies, per Zn, are from rougher runs with fewer k-points, on the structure relaxed from parallel spins. With the two compared states relaxed and with the full k-points, this state lies 1.5 meV per Zn below parallel spins."]}, "run_times": {"relaxation_and_ground_state": ["The learned potential PET-MAD, first guess at the structure, which DFT may not use (24 atoms): 10 s on 4 vCPUs (Intel Xeon).", "r²SCAN single point, 5 runs (24 atoms): from 29 s (40 k-points, light settings) to 80 s (108 k-points) on 4 vCPUs (Intel Xeon), summing to 4.2 min.", "r²SCAN single point (24 atoms, 108 k-points, spin-polarised): 55 s on 16 vCPUs (AMD EPYC).", "r²SCAN relaxation (24 atoms, 48 k-points, spin-polarised, 4 steps): 70 s on 16 vCPUs (AMD EPYC).", "r²SCAN relaxation (24 atoms, 48 k-points, 5 steps): 68 s on 4 vCPUs (AMD EPYC 9R45).", "r²SCAN single point with band energies (24 atoms, 81 k-points, bands at 87 k-points): 96 s on 4 vCPUs (AMD EPYC 9R45).", "r²SCAN single point with density of states (24 atoms, 32 k-points, 256-point k-mesh for the density of states): 68 s on 4 vCPUs (AMD EPYC 9R45).", "r²SCAN+SOC single point with density of states (24 atoms, 32 k-points, 256-point k-mesh for the density of states): 6 s on one H100 GPU.", "Together these used 66 vCPU-minutes and 6 s of an H100."]}}